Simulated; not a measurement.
{"film": "amorphous In–Ga oxide (In:Ga = 1:1)", "defect": "an oxygen vacancy", "method": "Plane-wave PAW DFT in VASP 6.6.1, with the potentials In_d, Ga_d_GW, Zn, O and H, at 450 eV, in a periodic amorphous cell of about 72 metal atoms, made self-consistent at the one k-point (¼, ¼, ¼). Each run begins with a rough one in PBEsol, which in a charged cell gives a BRMIX warning, as it starts from neutral atoms. Every run is a single point at a structure that r²SCAN relaxed in our DFT code, in a cell that a learned potential had quenched. A defect's structure is a minimum from a search about one site. It needn't be the lowest there, nor its charge the stable one. The cell has one defect for about 100 O, and a uniform background cancels any charge. Its O are matched to the perfect film's by the least movement, which also names any vacant site, and a distance from the defect is from the nearest of that site and its H. r²SCAN and LAK are meta-GGAs, and HSE06 is a screened hybrid. A quadrupole coupling, as NMR sees it, is C_Q = eQV_zz/h, where V_zz is the largest principal value in size of the electric field gradient at the nucleus, with the atoms at rest and no spin. η is that tensor's asymmetry, from 0 to 1, and near 1 the sign of C_Q means little. Q is 2.85783 for ²H, −25.58 for ¹⁷O, 772 for ¹¹⁵In, 107 for ⁷¹Ga and 122 for ⁶⁷Zn, in mb (Pyykkö, Mol. Phys. 116, 1328, 2018), the last good to 8%. The cores are frozen, so their polarisation is left out. The atoms described are any H, any hydroxyl's O, the nearest metal to any H on metal and, where electrons are trapped, the nearby metal or pair of metals whose spheres gain most s electrons in r²SCAN. Beside an H, those must also match the metals that hold the electrons in our DFT code. If that leaves no O or no metal, the most changed one is added, which is that within 4 Å whose 1s level the defect moves most, up or down. In, Ga and Zn count as bonded to O within 2.65, 2.35 and 2.5 Å, and to H within 2.45, 2.2 and 2.25, and H to O within 1.3.", "film's_making": "The film is modelled by 8 cubic, periodic and stoichiometric cells of 180 atoms, with no surface and no hydrogen of their own. A learned potential cooled each from a melt, at 10 K/ps from 1,900 to 700 K, at no pressure. r²SCAN relaxed the cells to zero pressure, though a cube keeps a shear stress of about 1 GPa, and aged them: it put a vacancy (neutral, and +2) or a proton at each O, or a hydride beside each metal atom, relaxed, undid that and relaxed again, and kept any form that was over 0.04 eV lower with no O–O or metal–metal bond. A wider search can still find lower ones. A sputtered or ALD film isn't made so, and its structure may differ.", "known_errors": "Against PySCF's r²SCAN with all electrons in 11 small molecules, the gradients at In, Ga and Zn were on average 10 to 12% too small with the usual potentials, and 2 to 4% with semicore ones, which free the next s and p shells. With either they were about 4% too small at O, and 3% too large at H. In four cells of amorphous InGaZnO₄, semicore potentials raised In's by 10%, Ga's by 9% and Zn's by 4%. No value here is corrected for that. In five defects' cells with the usual potentials, a cutoff of 600 eV or four k-points moved an element's in r²SCAN by under 1% on average. No larger cell was tried, and no second code has repeated a film.", "lab_check": "Against seven measured couplings of Zn, Ga and O in crystalline oxides and hydroxides, r²SCAN's median miss was 20%, which misses our bar of 15%, LAK's 20% and HSE06's 18%. r²SCAN's were 20 to 26% too small at three Ga, 43% at the one Zn, and up to 17% too large at three O. With semicore potentials, which we tried afterwards, its median miss was 18%. We found none at In or H, or in a film.", "series": "Quadrupole couplings: oxygen vacancies in amorphous In–Ga oxide (In:Ga = 1:1)", "cell": {"name": "cell 7, site 74", "atoms_with_no_defect": "In36 Ga36 O108", "side_Å": 13.26, "film's_density_g/cm³": 6.02}, "charge": "+2", "metals_about_the_vacant_site_in_the_perfect_film": "In3Ga", "atoms_within_4_Å_of_the_defect_or_described_below,_by_their_numbers_in_this_cell,_xyz_in_Å": "the vacant site: 0.00 0.00 0.00; O 154: 1.16 -1.24 1.47; In 34: -0.73 2.26 -0.13; In 17: 0.24 -0.35 -2.50; O 172: -0.39 1.53 -2.04; Ga 69: 2.43 0.05 1.16; In 12: -1.83 -1.98 -0.07; O 117: 1.52 -1.68 -1.48; O 126: -1.45 -1.47 -2.03; O 116: -1.67 -1.30 1.99; O 145: 2.87 0.50 -0.51; O 77: -2.53 1.75 0.60; Ga 64: -0.04 -1.28 2.90; O 132: 1.30 2.90 -0.14; O 101: -0.32 2.63 2.10; O 177: 2.33 1.69 2.07; O 120: -0.26 -3.55 -0.18; O 106: -3.60 -0.77 -0.38; In 25: 1.41 -3.41 1.37", "about_this_form": ["This form is a minimum in r²SCAN, but not in HSE06. Relaxing it in HSE06 in our DFT code led to another structure, with a move of 0.6 Å and a formation energy about 0.1 eV lower. All values here, HSE06's included, are at r²SCAN's structure."], "nuclei": [{"nucleus": "¹⁷O of atom 172", "is": "the most changed O within 4 Å", "neighbours_(and_how_many_O_each_metal_has)": "In at 2.04 Å (5 O), In at 2.07 Å (5 O), In at 2.10 Å (5 O)", "from_the_defect_Å": 2.58, "in_the_perfect_film": "In at 2.03 Å (5 O), In at 2.04 Å (6 O), In at 2.10 Å (6 O)", "moved_from_there_Å": 0.23, "in_the_perfect_film_in_r²SCAN": {"C_Q_MHz": 4.65, "η": 0.61}, "C_Q_MHz": {"r²SCAN": 5.86, "LAK": 5.33, "HSE06": 6.19}, "η": {"r²SCAN": 0.2, "LAK": 0.19, "HSE06": 0.21}}, {"nucleus": "¹¹⁵In of atom 34", "is": "the most changed metal within 4 Å", "neighbours": "O at 2.01, 2.07, 2.13, 2.15 and 2.30 Å; nearest metal Ga at 3.03 Å", "from_the_defect_Å": 2.38, "in_the_perfect_film": "O at 2.05, 2.10, 2.14, 2.20, 2.25 and 2.43 Å; nearest metal Ga at 3.13 Å", "moved_from_there_Å": 0.27, "in_the_perfect_film_in_r²SCAN": {"C_Q_MHz": -202, "η": 0.65}, "C_Q_MHz": {"r²SCAN": -314, "LAK": -311, "HSE06": -334}, "η": {"r²SCAN": 0.85, "LAK": 0.85, "HSE06": 0.86}}], "other_atoms_within_4_Å": {"columns": "the atom (and its neighbours), its distance from the defect in Å, C_Q in MHz in the perfect film in r²SCAN, the same here in r²SCAN, LAK and HSE06, and η here in r²SCAN", "rows": ["O 154 (InGa2) 2.24 4.01 4.76 4.45 4.97 0.67", "In 17 (5 O, was 6 O) 2.53 260 279 275 292 0.12", "Ga 69 (4 O) 2.70 22.2 18.3 18.4 18.9 0.87", "In 12 (5 O, was 6 O) 2.70 -158 -119 -118 -128 0.72", "O 117 (In2Ga) 2.71 2.98 4.09 3.83 4.27 0.04", "O 126 (In3) 2.89 4.19 5.26 4.91 5.49 0.45", "O 116 (InGa2) 2.91 6.36 6.34 5.90 6.60 0.20", "O 145 (In2Ga) 2.96 4.16 5.08 4.63 5.34 0.78", "O 77 (In3) 3.14 5.04 5.18 4.70 5.49 0.88", "Ga 64 (4 O) 3.17 15.4 10.2 10.3 10.6 0.88", "O 132 (In3Ga) 3.18 2.91 3.03 2.90 3.07 0.64", "O 101 (In2Ga2) 3.39 3.48 3.07 -2.79 3.32 0.93", "O 177 (InGa2) 3.55 5.71 5.07 4.73 5.29 0.13", "O 120 (In2Ga2) 3.57 2.97 2.35 2.32 2.32 0.62", "O 106 (In2Ga) 3.70 5.70 5.44 5.07 5.66 0.18", "In 25 (6 O) 3.93 -151 123 120 129 0.40"]}, "run_times": ["r²SCAN ground state, with core levels and field gradients, in VASP, 2 runs (179 to 180 atoms): 663 to 664 s each on 16 vCPUs (AMD EPYC).", "LAK ground state, with core levels and field gradients, in VASP (179 atoms): 920 s on 16 vCPUs (AMD EPYC).", "HSE06 ground state, with core levels and field gradients, in VASP (179 atoms): 3,066 s on 16 vCPUs (AMD EPYC)."]}